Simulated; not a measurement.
{"formula": "Sc2TeS2", "space_group": "Immm", "property": "point defect", "of": {"defect": "Pr on Sc's site"}, "method": {"name": "r²SCAN+rVV10 supercell at one k-point, searched from several starting structures in PBEsol, corrected for its size, and set against HSE06's band edges, with the 4f electrons of Pr held in the core, as many as Pr³⁺ has", "program": "VASP 6.6.1, with our DFT code for the band edges and the permittivity, and pydefect 0.10.1 for the correction", "known_error": "This sort of defect wasn't checked systematically, but donors' levels deeper than 0.1 eV were 0.4 eV from measured ones on average, and anion vacancies' 0.6 eV; any level at which the 4f shell of Pr gains or loses an electron is missing, and so is any charge that needs one; formation energies were 0.5 eV off for Schottky and Frenkel pairs, nearly all in halides, and a like calculation of neutral oxygen vacancies was 0.8 eV off."}, "notes": ["Charges from +2 to −2 were calculated, in a supercell of 50 atoms whose images lie 10.9 Å apart. There, at one mean-value k-point, away from Γ, VASP relaxed 16 defect structures with PBEsol, and then, with r²SCAN+rVV10, the best at each charge that the defect held. A relaxation stops, often at its first step in the second functional, once it is predicted to gain under 4 meV more in the first or 8 meV in the second, and that gain is counted. One that runs out of steps may have up to 50 meV left. The size correction (after Kumagai and Oba) uses a static permittivity of 17 to 24 by axis.", "The 4f electrons of Pr are held in the core, so any band edge, level or trapping that they would bring is left out.", "An electron that might trap itself beside it wasn't sought. Only the nearest neighbours are listed, so longer bonds may be left out.", "The remaining notes are on the crystal's structure and ground state.", "Without spin–orbit coupling, a narrow gap in r²SCAN+rVV10 of a compound of Sb, Te, Hg or Tl can be too wide as well as too narrow."], "caution": "Some of these results are doubtful; see the notes after them.", "structure": {"cell": {"a": 3.9, "b": 5.079, "c": 12.531}, "sites": [["Sc", "4i", 0, 0, 0.1707], ["Te", "2b", 0, 0.5, 0.5], ["S", "4j", 0.5, 0, 0.3044]], "relaxed_in": "r²SCAN+rVV10", "starting_structure": "a calculated one, made by putting other elements into a structure from the Materials Project or the Crystallography Open Database and relaxing it with the learned potential PET-OMat"}, "values": {"host_band_gap_eV": 1.53, "stable_charges": [0], "transition_levels": [], "formation_energy_with_fermi_level_at_valence_band_top_eV": {"0": 0.99}, "formation_energy_with_fermi_level_in_mid_gap_eV": 0.99, "growth_for_these_energies": {"favours_the_defect": "most", "chemical_potentials_from_elements_at_0_K_eV": {"Pr": -3.62, "Sc": -2.79}, "in_equilibrium_with": ["the phases into which the crystal would decompose, in its place", "solid Sc₂Te₃ from the Materials Project", "solid PrScTe₃ from OQMD"]}}, "ground_state": {"method": "r²SCAN+rVV10", "program": "our DFT code", "energy_above_hull_meV_per_atom": 25, "magnetic_order": "none"}, "notes_on_the_results": {"notes": ["Aligned by the mean electrostatic potential, HSE06's valence-band top lies 0.19 eV below r²SCAN+rVV10's, and its conduction-band bottom 0.28 eV above r²SCAN+rVV10's, whose gap is 1.05 eV with the supercell's settings. These values leave out spin–orbit coupling, which narrows the ground state's gap by 0.08 eV. Unless it is said below, a deep level stays put while those edges move, so its depth changes by that edge's shift.", "The defect is neutral at every Fermi level, with no level in the gap.", "At a charge of 0, it has 4 S at 2.72 to 2.83 Å and 2 Te at 3.00 Å, where Sc had 4 S at 2.57 Å and 2 Te at 2.89 Å.", "These energies put the crystal 25 meV per atom above its competing phases of other formulas, which is within the functional's error, so it is taken as level with them, which narrows the chemical potentials' range or fixes them.", "With the Fermi level at the valence-band top, the formation energy is 3.74 eV at a charge of +2. By these runs that charge is never stable, and in a larger cell the defect may not keep it."]}, "run_times": {"this_property": ["Our DFT code, r²SCAN single point, 2 runs (5 atoms): 5 s (72 k-points) and 12 s (320 k-points) on 4 vCPUs (AMD EPYC).", "Our DFT code, r²SCAN single point with band energies, 3 runs (5 atoms, 72 k-points): from 7 s (bands at 12 k-points) to 46 s (bands at 109 k-points) on 4 vCPUs, summing to 61 s.", "Our DFT code, HSE06 single point with band energies (5 atoms, 144 k-points, bands at 6 k-points): 1.8 min on 16 vCPUs (Intel Xeon).", "Our DFT code, r²SCAN single point with band energies (5 atoms, 243 k-points, bands at 4 k-points): 4 s on 4 vCPUs (AMD EPYC 9R45).", "Our DFT code, r²SCAN DFPT Γ-point phonons, permittivity and Born charges with their ground state (5 atoms, 144 k-points, 576-point k-mesh for the density and further k-points of its own for the field's response): 1.9 min on 4 vCPUs (Intel Xeon Platinum 8375C).", "pydefect, finite-size charge corrections, 17 runs: 2 to 8 s each on 4 vCPUs (AMD EPYC), summing to 54 s.", "Its runs, timed or not, include those on the perfect crystal, and any on an element, but not those behind its hull of competing phases."]}}